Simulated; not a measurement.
{"film": "amorphous Ga–Zn oxide (Ga:Zn = 1:2)", "defect": "one added H", "method": "Plane-wave PAW DFT in VASP 6.6.1, with the potentials In_d, Ga_d_GW, Zn, O and H, at 450 eV, in a periodic amorphous cell of about 72 metal atoms, made self-consistent at the one k-point (¼, ¼, ¼). Each run begins with a rough one in PBEsol, which in a charged cell gives a BRMIX warning, as it starts from neutral atoms. Every run is a single point at a structure that r²SCAN relaxed in our DFT code, in a cell that a learned potential had quenched. A defect's structure is a minimum from a search about one site. It needn't be the lowest there, nor its charge the stable one. The cell has one defect for about 100 O, and a uniform background cancels any charge. Its O are matched to the perfect film's by the least movement, which also names any vacant site, and a distance from the defect is from the nearest of that site and its H. r²SCAN and LAK are meta-GGAs, and HSE06 is a screened hybrid. A shift is a core electron's binding energy, as XPS sees it, less its element's mean in the perfect cell. An initial-state shift has no hole, and is that of the depth of r²SCAN's 1s level, for the metals too. A shift with the hole comes from the cost in total energy of taking an electron from one atom's O 1s, In 3d, Ga 2p or Zn 2p shell and out of the cell, while the valence electrons relax, without spin, and the atoms and the other core electrons are held. That cost less the 1s level's depth is set against its mean over eight O, or two atoms of that metal, drawn at random from the perfect cell, and the difference is added to the initial-state shift. A defect's cell is aligned with the perfect one on the levels of the half of the atoms that lie furthest from the defect. The atoms described are any hydroxyl's O, the nearest metal to any H on metal and, where electrons are trapped, the nearby metal or pair of metals whose spheres gain most s electrons in r²SCAN. Beside an H, those must also match the metals that hold the electrons in our DFT code. If that leaves no O or no metal, the most changed one is added, which is that within 4 Å whose 1s level the defect moves most, up or down. In, Ga and Zn count as bonded to O within 2.65, 2.35 and 2.5 Å, and to H within 2.45, 2.2 and 2.25, and H to O within 1.3.", "film's_making": "The film is modelled by 7 cubic, periodic and stoichiometric cells of 156 atoms, with no surface and no hydrogen of their own. A learned potential cooled each from a melt, at 30 K/ps from 1,900 to 700 K, at no pressure. Most compositions were cooled more slowly, but those like this one then tend to crystallise. 1 more of this film's cells was dropped for beginning to crystallise. r²SCAN relaxed the cells to zero pressure, though a cube keeps a shear stress of about 1 GPa, and aged them: it put a vacancy (neutral, and +2) or a proton at each O, or a hydride beside each metal atom, relaxed, undid that and relaxed again, and kept any form that was over 0.04 eV lower with no O–O or metal–metal bond. A wider search can still find lower ones. A sputtered or ALD film isn't made so, and its structure may differ.", "known_errors": "An initial-state shift can have the wrong sign beside a defect: in our first 450 or so defects, r²SCAN's hole added 0.4 to 1.0 eV at a hydroxyl, and took 0.3 to 1.0 eV from a metal with trapped electrons, 0.2 ± 0.1 from a hydride's metal and 0.1 ± 0.2 from an O beside a vacancy. Beside a charged defect that was alone, with no free carriers, the shifts would be roughly 0.2 eV higher for each positive charge and lower for each negative one, which can be 100% of them, and that isn't added. The few drawn atoms leave the zero of the shifts with a hole unsure by about 0.04 eV, or 8% of a shift of 0.5 eV. In five defects' cells, a cutoff of 600 eV or four k-points moved r²SCAN's shifts by at most 0.01 eV, or 2% of their mean size. Between gases, such shifts were within about 5% of those of PySCF with all electrons, though each metal had only two or three gases. No larger cell was tried, and no second code has repeated a film.", "lab_check": "Against hydroxyls' measured O 1s shifts in eight crystalline hydroxides and oxyhydroxides, r²SCAN's were 14% (0.16 eV) off on average, mostly too small, which passes our bar of 25%. LAK's and HSE06's were 12% off. In amorphous InGaZnO₄, ZnGa₂O₄ and ZnAl₂O₄, seven separations of O 1s from a metal's line, less the same in that metal's own oxide, were 92% (0.23 eV) off in r²SCAN, which misses that bar, though the sources themselves scatter by 0.1 to 0.3 eV. The shifts of metal–metal bonds in GaSe and InSe had the right sign and were 33% too small, but are too few for a test. No shift at a vacancy or a hydride was checked.", "series": "XPS shifts: added H atoms in amorphous Ga–Zn oxide (Ga:Zn = 1:2)", "cell": {"name": "cell 3, site 128", "atoms_with_no_defect": "Ga24 Zn48 O84", "side_Å": 12.61, "film's_density_g/cm³": 5.14}, "charge": "−1", "hydrogen_is": "H on metal", "atoms_within_4_Å_of_the_defect_or_described_below,_by_their_numbers_in_this_cell,_xyz_in_Å": "H 156: 0.00 0.00 0.00; Zn 61: 0.45 -0.91 -1.23; Zn 57: 0.26 -0.88 1.74; O 120: -1.68 -0.54 1.62; Zn 50: 0.44 2.19 -0.98; Ga 9: -2.16 0.96 0.66; O 128: 2.40 -0.35 -1.16; O 94: 2.04 -0.10 1.81; O 100: -1.09 2.50 0.25; O 92: 0.44 1.11 -2.64; Ga 3: 2.85 0.58 0.33; O 105: -2.68 0.77 -1.11; O 104: 2.09 2.29 0.08; O 109: -0.86 -1.31 -2.73; O 99: -0.31 -2.85 1.41; O 77: 1.11 -2.73 -1.28; Ga 16: -2.03 -2.29 1.05; Zn 49: -1.55 0.71 -2.88; Zn 32: 2.30 0.51 -2.99; O 112: -2.69 -2.67 -0.61", "about_this_form": ["This form came from a search for H on metal, which usually isn't the lowest at this charge: in r²SCAN a hydroxyl beside a metal–metal bond is often lower.", "The film doesn't go back once this defect is undone, so its changes include a lasting rearrangement."], "atoms": [{"line": "O 1s of atom 120", "is": "the most changed O within 4 Å", "neighbours_(and_how_many_O_each_metal_has)": "Ga at 1.85 Å (4 O), Ga at 1.88 Å (4 O), Zn at 1.97 Å (4 O)", "from_the_defect_Å": 2.4, "in_the_perfect_film": "Ga at 1.87 Å (4 O), Ga at 1.97 Å (4 O), Zn at 2.00 Å (4 O), Zn at 2.19 Å (5 O)", "moved_from_there_Å": 1.29, "initial-state_shift_in_r²SCAN_eV": -0.1, "of_which_the_change_from_the_perfect_film_eV": -0.94, "shift_with_the_hole_eV": {"r²SCAN": -0.16, "LAK": -0.16, "HSE06": -0.16}}, {"line": "Zn 2p of atom 61", "is": "the nearest metal to an H on metal", "neighbours": "O at 1.94, 2.03, 2.04 and 2.47 Å; H at 1.60 Å; nearest metal Zn at 2.92 Å", "from_the_defect_Å": 1.6, "in_the_perfect_film": "O at 1.94, 2.00, 2.07, 2.08 and 2.19 Å; nearest metal Zn at 2.84 Å", "moved_from_there_Å": 0.19, "initial-state_shift_in_r²SCAN_eV": 0.25, "of_which_the_change_from_the_perfect_film_eV": 0.61, "shift_with_the_hole_eV": {"r²SCAN": -0.12, "LAK": -0.12, "HSE06": -0.18}}], "other_atoms_within_4_Å": {"columns": "the atom (and its neighbours), its distance from the defect in Å, its initial-state shift in r²SCAN, and the change in that from the perfect film, in eV", "rows": ["Zn 57 (4 O and 1 H, was 4 O) 1.97 0.32 -0.33", "Zn 50 (4 O) 2.44 0.12 0.28", "Ga 9 (4 O) 2.46 -0.10 -0.22", "O 128 (GaZn3) 2.69 -0.58 -0.07", "O 94 (Ga2Zn) 2.73 0.04 -0.14", "O 100 (GaZn3) 2.74 0.41 -0.05", "O 92 (Zn5, was Zn4) 2.90 -0.44 0.02", "Ga 3 (4 O) 2.93 -0.67 0.00", "O 105 (Ga2Zn, was Ga2Zn2) 3.00 -0.15 -0.24", "O 104 (Ga2Zn2) 3.10 0.16 0.04", "O 109 (GaZn3) 3.15 0.18 0.42", "O 99 (GaZn2) 3.20 -0.38 -0.10", "O 77 (GaZn3, was GaZn2) 3.22 -0.58 0.03", "Ga 16 (4 O) 3.24 -0.07 -0.36", "Zn 49 (5 O) 3.35 -0.12 -0.05", "Zn 32 (5 O) 3.80 -0.40 -0.23", "O 112 (Ga2Zn) 3.84 -0.09 -0.03"]}, "initial-state_shifts_in_r²SCAN_of_the_cell's_84_O": {"mean_change_from_the_perfect_film_of_the_11_within_4_Å_eV": -0.1, "greatest_eV": {"here": 0.92, "at_the_same_sites_in_the_perfect_film": 0.91}, "number_over_+0.8_eV": {"here": 3, "at_the_same_sites_in_the_perfect_film": 3}}, "rough_addition_to_the_shifts_beside_the_defect_if_it_were_alone,_with_no_background_or_free_carriers,_as_a_point_charge_in_the_film's_calculated_static_permittivity_eV": -0.25, "mean_seconds_for_one_hole_on_16_vCPUs,_with_the_last_two_starting_from_r²SCAN's_orbitals": {"the start in PBEsol": 290, "r²SCAN": 396, "LAK": 674, "HSE06": 3088}, "run_times": ["r²SCAN ground state, with core levels and field gradients, in VASP, 2 runs (156 to 157 atoms): 479 to 485 s each on 16 vCPUs (AMD EPYC, Intel Xeon).", "single points with a core hole in r²SCAN, then LAK, then HSE06, in VASP, 2 runs (157 atoms): 3,329 to 5,573 s each on 16 vCPUs (AMD EPYC).", "LAK ground state, with core levels and field gradients, in VASP (157 atoms): 666 s on 16 vCPUs (Intel Xeon).", "HSE06 ground state, with core levels and field gradients, in VASP (157 atoms): 3,773 s on 16 vCPUs (AMD EPYC)."]}